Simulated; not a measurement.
{"formula": "Ni7GeSb2", "space_group": "I4/mmm", "property": "plasma frequency and Fermi velocity", "method": {"name": "r²SCAN", "program": "The DFT code and BoltzTraP2 26.3.1", "known_error": "In our tests on 28 metals, its plasma frequencies missed the measured ones by 13% in the median and were mostly too high, most of all in the magnets Fe and FeSn, at 1.7 and 2.6 times the measured."}, "notes": ["BoltzTraP2 interpolated the bands from 335 irreducible k-points. The sums over the Fermi surface are at 300 K, without spin–orbit coupling. The plasma frequency is Drude's, unscreened. All electrons are taken to have one mean free path λ, which isn't calculated. Correlations that make electrons heavier are left out."], "structure": {"cell": {"a": 3.602, "c": 21.107}, "sites": [["Ni", "2a", 0, 0, 0], ["Ni", "4d", 0, 0.5, 0.25], ["Ni", "8g", 0, 0.5, 0.0798], ["Ge", "2b", 0, 0, 0.5], ["Sb", "4e", 0, 0, 0.165]], "relaxed_in": "r²SCAN", "starting_structure": "a calculated one from the Alexandria database"}, "values": {"plasma_frequency_eV": 3.46, "rms_fermi_velocity_1e5_m_per_s": 4.77, "resistivity_times_mean_free_path_1e-16_ohm_m2": 21.0, "lowest_plasma_frequency_eV": 3.31, "highest_plasma_frequency_eV": 3.75, "resistivity_times_mean_free_path_along_best_axis_1e-16_ohm_m2": 18.2, "resistivity_times_mean_free_path_along_worst_axis_1e-16_ohm_m2": 22.7}, "ground_state": {"method": "r²SCAN", "program": "dft", "energy_above_hull_meV_per_atom": 78, "magnetic_order": "none"}, "notes_on_the_results": {"notes": ["The plasma frequency is 3.31 eV in the ab plane and 3.75 along c, with a root mean square of 3.46. On their own k-mesh, these sums have 0.28 states per eV and atom at the Fermi level.", "The resistivity times λ is 22.7 × 10⁻¹⁶ Ω m² in the ab plane and 18.2 along c, with a harmonic mean of 21.0."]}, "run_times": {"this_property": ["r²SCAN single point with band energies (10 atoms, 324 k-points, bands at 72 k-points): 33 s on 4 vCPUs (Intel Xeon).", "r²SCAN single point with band energies, 4 runs (10 atoms, 324 k-points): from 10 s (bands at 157 k-points) to 40 s (bands at 335 k-points) on 16 vCPUs, summing to 92 s.", "BoltzTraP2, band interpolation and Boltzmann transport, 3 runs (10 atoms): from 6 s (9 bands, 72 irreducible k-points) to 10 s (10 bands, 335 irreducible k-points) on 4 vCPUs (AMD EPYC), summing to 22 s.", "Together these used 28 vCPU-minutes."]}}